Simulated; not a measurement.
{"formula": "Li4Sc3SbS8", "space_group": "R-3m", "property": "refractive index and optical absorption", "method": {"name": "r²SCAN by independent particles, moved to HSE06's gap, without excitons, local fields, phonons or spin–orbit coupling", "program": "dft", "known_error": "In our tests on 54 crystals with direct gaps over 1.2 eV, it missed the refractive index measured below the gap by 3% on average, while Abbe numbers were about a quarter too high, and absorption near the edge was often only half the measured."}, "notes": ["If p, d or f levels of Sb form a band edge, spin–orbit coupling mixes them, which can brighten a weak or forbidden transition, though not one that parity forbids, and can shrink the spread between polarisations.", "The onsets share the error of HSE06's gap. In our tests on 150 semiconductors to which it gave 1 to 4 eV, HSE06 missed the measured gap by 0.3 eV on average, and was up to about 1 eV too narrow in ionic ones.", "Coordinates of k are in the reciprocal axes of the conventional cell.", "The remaining notes are on the crystal's structure and ground state.", "The gap in r²SCAN is typically 20 to 30% too narrow, by our tests."], "values": {"refractive_index_at_long_wavelengths": 2.66, "electronic_permittivity": 7.05, "refractive_index_at_589_nm": 2.92, "refractive_index_at_589_nm_by_polarisation": {"across c": 3.05, "along c": 2.65}, "birefringence_at_long_wavelengths": 0.25, "birefringence_at_589_nm": 0.406, "abbe_number": null, "onset_of_direct_absorption_at_1_per_μm_eV": 2.78, "onset_above_band_gap_eV": 0.98, "onset_of_direct_absorption_at_10_per_μm_eV": 2.89, "direct_absorption_at_589_nm_per_μm": 0, "efficiency_of_an_ideal_solar_cell_0.5_μm_thick_by_direct_absorption_percent": 6.3}, "structure": {"cell": {"a": 7.509, "c": 18.273}, "sites": [["Li", "3a", 0, 0, 0], ["Li", "9e", 0.5, 0, 0], ["Sc", "9d", 0.5, 0, 0.5], ["Sb", "3b", 0, 0, 0.5], ["S", "6c", 0, 0, 0.2462], ["S", "18h", 0.1613, 0.8387, 0.0858]], "relaxed_in": "r²SCAN", "starting_structure": "a calculated one from the Alexandria database"}, "ground_state": {"method": "r²SCAN", "program": "dft", "energy_above_hull_meV_per_atom": 22, "magnetic_order": "none"}, "notes_on_the_results": {"notes": ["Every transition is moved up by 0.59 eV, which makes the least direct gap 2.15 eV, as in HSE06. The band gap in HSE06 is 1.79 eV, and without phonons nothing is absorbed between the two. The calculated cell is nearly 4 copies of a smaller one, whose bands it folds together, so the least direct gap here may be an indirect gap of that smaller cell.", "The transition across r²SCAN's least direct gap, at the zone-boundary point k = (0, 0.5, 1) in this cell's folded zone, is weak: its Kane energy 2|p|²/m is 0.02 eV, as a mean over polarisations (0.03 across c and 0.01 along c). The first transition at that point whose mean Kane energy is 1 eV or more lies 0.86 eV higher.", "Direct absorption that is under 1 per μm, but can still matter in a thick piece, begins at the least direct gap of 2.15 eV.", "Some polarisation reaches 1 per μm at 2.74 eV, and at 3.03 eV all of them do, a spread of 0.30 eV. By axis, it is first reached at 2.74 eV across c and 3.03 eV along c.", "Up to 9 eV, the mean ε₂, smoothed by 0.1 eV, has peaks of 6.2 at 3.1 eV, 7.6 at 4.4 eV and 12 at 5.5 eV.", "The mean index rises by 0.3113 from 656 to 486 nm, for an Abbe number of 6.2, which doesn't count, since the crystal absorbs at or near those wavelengths.", "Sunlight (AM1.5G) offers 19.9 mA/cm² above the band gap of 1.79 eV, of which a film 500 nm thick on a mirror, with no reflection at its front, absorbs 4.7 by direct transitions. With only the radiative loss of a perfect absorber with that gap, a film's efficiency would be 6.3%."]}, "run_times": {"this_property": ["HSE06 single point (16 atoms, 4×4×4 k-mesh): 47 s on 16 vCPUs (Intel Xeon).", "r²SCAN single point with independent-particle optics (16 atoms, 4×4×4 k-mesh, 128 bands, k·p interpolation between the k-points): 85 s on 4 vCPUs (Intel Xeon).", "r²SCAN single point with independent-particle optics (16 atoms, 4×4×4 k-mesh, 1 k-point for the optics, 41 empty bands): 28 s on 4 vCPUs (Intel Xeon).", "Together these used 20 vCPU-minutes."]}}